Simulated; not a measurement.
{"formula": "Ca6PdAg", "space_group": "I4/mmm", "property": "plasma frequency and Fermi velocity", "method": {"name": "r²SCAN", "program": "The DFT code and BoltzTraP2 26.3.1", "known_error": "In our tests on 28 metals, its plasma frequencies missed the measured ones by 13% in the median and were mostly too high, most of all in the magnets Fe and FeSn, at 1.7 and 2.6 times the measured."}, "notes": ["BoltzTraP2 interpolated the bands from 87 irreducible k-points. The sums over the Fermi surface are at 300 K, without spin–orbit coupling. The plasma frequency is Drude's, unscreened. All electrons are taken to have one mean free path λ, which isn't calculated. Correlations that make electrons heavier are left out.", "These are the figures of the magnetic order that is given, and can change much with that order."], "structure": {"cell": {"a": 5.192, "c": 19.286}, "sites": [["Ca", "4e", 0, 0, 0.25], ["Ca", "8g", 0, 0.5, 0.0905], ["Pd", "2a", 0, 0, 0], ["Ag", "2b", 0, 0, 0.5]], "relaxed_in": "r²SCAN", "starting_structure": "a calculated one from the Alexandria database"}, "values": {"plasma_frequency_eV": 2.92, "rms_fermi_velocity_1e5_m_per_s": 3.76, "resistivity_times_mean_free_path_1e-16_ohm_m2": 26.3, "lowest_plasma_frequency_eV": 1.99, "highest_plasma_frequency_eV": 3.28, "resistivity_times_mean_free_path_along_best_axis_1e-16_ohm_m2": 22.4, "resistivity_times_mean_free_path_along_worst_axis_1e-16_ohm_m2": 40.2}, "ground_state": {"method": "r²SCAN", "program": "dft", "energy_above_hull_meV_per_atom": null, "magnetic_order": "antiferromagnetic", "kind_of_order_is_decided_in_this_method": false}, "notes_on_the_results": {"notes": ["The plasma frequency is 3.28 eV in the ab plane and 1.99 along c, with a root mean square of 2.92. On their own k-mesh, these sums have 0.75 states per eV and atom at the Fermi level.", "The resistivity times λ is 22.4 × 10⁻¹⁶ Ω m² in the ab plane and 40.2 along c, with a harmonic mean of 26.3.", "The remaining notes are on the crystal's structure and ground state.", "The magnetic order is undecided, since the lowest states are too close to rank with confidence. The spin density's absolute value adds up to 1.56 μB per formula unit, and the moments within atomic spheres, without their signs, to 0.04. Before it's relaxed, this state lies 2.0 meV per atom below the one without spin, and 1.2 on a finer k-mesh. Another pattern of the spins is too close in energy to rank, so the pattern is in doubt, and with it the bands near the Fermi level. DFT often gives a metal weak moments that the real one lacks, so this one's may not be real.", "The energy above the hull has no value, since the competing phases weren't searched for spins that no one atom holds, which could lower them too. The crystal's state without spin lies at least 65 meV per atom above the hull, by our list of measured and predicted phases in the same method, and perhaps much more."]}, "run_times": {"this_property": ["r²SCAN single point with band energies, 3 runs (8 atoms, 392 k-points, spin-polarised): from 4.5 min (bands at 46 k-points) to 6.5 min (bands at 320 k-points) on 4 vCPUs (Intel Xeon), summing to 16 min.", "BoltzTraP2, band interpolation and Boltzmann transport, 2 runs (8 atoms, 14 bands): 5 s (46 irreducible k-points) and 6 s (87 irreducible k-points) on 4 vCPUs (AMD EPYC).", "Together these used 64 vCPU-minutes."]}}